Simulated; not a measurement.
{"formula": "Tb", "space_group": "P6_3/mmc", "property": "relaxed structure and ground state", "method": {"name": "PBE0", "program": "our DFT code", "in_general": "The crystal is relaxed with density functional theory in our DFT code, a plane-wave PAW code, using PBE0, a hybrid functional with a quarter of exact exchange, with spin. DFT starts from a learned potential's guess (PET-MAD or PET-OMat) where that lies near the starting structure, and from the starting structure too where the guess goes far. A few collinear magnetic orders are tried wherever a moment survives, and the relaxation keeps the starting symmetry unless such an order lowers it. All this is at 0 K, for perfectly ordered crystals, without zero-point energy, spin–orbit coupling, a Hubbard U or long-range dispersion forces. Here r²SCAN relaxes each crystal first and searches its magnetic orders. PBE0 then relaxes it again on a coarser k-mesh, and its energy is corrected to the usual mesh by the change that r²SCAN shows between the two. In HSE06, where we tested it, that leaves an error of about 2 meV per atom in an insulator, and up to 20 in a metal. Where both functionals give a crystal no moments and a gap of over 0.15 eV, and r²SCAN shows that the coarser mesh displaces its structure, that is corrected in the same way.", "caveats": ["Holding 4f in the core can leave false steps in formation energy against La and Lu, which keep it in the valence. We haven't measured them in PBE0. A frozen 4f shell overstates the lanthanides' contraction. In our r²SCAN tests against measured cells, insulators' volumes were typically 2% too large with Pr or Nd and 1 to 2% too small with Dy to Tm, against 0.5% too large with Y, La or Lu.", "Our PAW files hold the 4f electrons of Tb in the core, as those of a trivalent ion, so its 4f moments and levels are left out unless a method treats that shell by name."]}, "notes": ["Tb is calculated as trivalent, with its 4f electrons held in the core, so their moment and levels are left out. Its PAW file is pslibrary's, regenerated by Quantum ESPRESSO 7.5's atomic code with an added f projector that was set by agreement with VASP.", "Holding 4f in the core can leave false steps in formation energy against La and Lu, which keep it in the valence. We haven't measured them in PBE0. A frozen 4f shell overstates the lanthanides' contraction. In our r²SCAN tests against measured cells, insulators' volumes were typically 2% too large with Pr or Nd and 1 to 2% too small with Dy to Tm, against 0.5% too large with Y, La or Lu.", "PBE0 began from r²SCAN's result, and ran on a coarser k-mesh. Its energy is corrected to the usual mesh by the change that r²SCAN shows between the two, which in a metal leaves it uncertain by 5 to 20 meV per atom."], "caution": "Some of these results are doubtful; see the notes after them.", "structure": {"cell": {"a": 3.651, "c": 5.828}, "sites": [["Tb", "2c", "1/3", "2/3", 0.25]], "relaxed_in": "PBE0", "starting_structure": "a measured one from the Crystallography Open Database", "before_relaxation": {"space_group": "P6_3/mmc", "cell": {"a": 3.601, "c": 5.694}, "sites": [["Tb", "2c", "1/3", "2/3", 0.25]]}}, "values": {"volume_Å3_per_atom": 33.65, "density_g_per_cm3": 7.84, "formation_energy_eV_per_atom": 0.0, "band_gap_eV": 0.0, "magnetic_order_without_4f_moments": "ferromagnetic", "net_spin_moment_without_4f_moments_μB_per_formula_unit": 0.69, "largest_atomic_spin_moment_without_4f_moments_μB": 0.39}, "measured": ["Measured at an unlisted temperature: a = 3.601 Å and c = 5.694 Å (Spedding et al., Acta Crystallographica, 1956; COD 9010992). The relaxed volume is 5.2% larger."], "notes_on_the_results": {"notes": ["Relaxed Tb: space group P6_3/mmc, 2 atoms in the primitive cell, 33.65 Å³ per atom, 7.84 g/cm³", "Neighbours: Tb has 12 Tb (6 at 3.60 and 6 at 3.65 Å) [anticuboctahedron].", "Formation energy: 0.000 eV per atom, from hcp Tb (space group P6_3/mmc, with weak ferromagnetic 5d moments in PBE0).", "Magnetism: undecided, since its best parallel and opposed orders are too close to rank. The results here are for the one that is ferromagnetic, with a net moment of 0.69 μB per formula unit (μ₀M = 0.238 T). The moments within atomic spheres, whose radii are about 0.4 of each atom's shortest bond and so grow with it, are Tb 0.39 μB. Tb's 4f moment is left out, since its 4f electrons are held in the core. r²SCAN searched the magnetic orders from seven collinear starts, and its best with opposed spins was then relaxed in PBE0 too. In PBE0 that lies 14.0 meV per Tb above parallel spins, give or take 20 on these k-meshes, which is too little to rank them. In r²SCAN itself, the best order with opposed spins lies 1.5 meV per Tb below parallel spins.", "The d or f electrons can settle in several states. Started with a U on them, they end 55 meV per atom lower than from the usual start, which can lose such weak moments, before PBE0 moves any atom, and that state is given. The U itself isn't in the result. In a magnetic alloy or element, PBE0 has several states of the d orbitals, and one of lower symmetry may lie below this one. In our tests in HSE06 one did in four of eight such metals, by 0.04 to 0.21 eV per atom. Opposed spins can themselves lower the symmetry and reach such a state, so the difference between the two orders may be off by as much.", "r²SCAN had relaxed the crystal to 32.66 Å³ per atom.", "Band gap (PBE0): none, so it is a metal."], "on_the_method": {"caveats": ["The U itself isn't in the result. In a magnetic alloy or element, PBE0 has several states of the d orbitals, and one of lower symmetry may lie below this one. In our tests in HSE06 one did in four of eight such metals, by 0.04 to 0.21 eV per atom. Opposed spins can themselves lower the symmetry and reach such a state, so the difference between the two orders may be off by as much."]}}, "run_times": {"this_calculation": ["Our DFT code, r²SCAN single point (2 atoms, 196 k-points, spin-polarised): 4 s on 4 vCPUs (AMD EPYC).", "Our DFT code, r²SCAN single point, 18 runs: from 2 s (2 atoms, 1,152 k-points, light settings) to 2.5 min (4 atoms, 576 k-points, spin-polarised, light settings) on 16 vCPUs (Intel Xeon), summing to 11 min.", "Our DFT code, r²SCAN relaxation, 9 runs (spin-polarised): from 17 s (4 atoms, 400 k-points, 4 steps) to 2.2 min (4 atoms, 1,944 k-points, 4 steps) on 16 vCPUs (Intel Xeon), summing to 9.3 min.", "Our DFT code, PBE0 single point, 5 runs (spin-polarised): from 6.5 min (2 atoms, 968 k-points) to 34 min (4 atoms, 484 k-points) on 16 vCPUs (Intel Xeon), summing to 88 min.", "Our DFT code, PBE0 relaxation, 2 runs (spin-polarised, 4 steps): 17 min (2 atoms, 968 k-points) and 30 min (4 atoms, 484 k-points) on 16 vCPUs (Intel Xeon).", "Together these used 42 vCPU-hours."]}}